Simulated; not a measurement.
{"formula": "In2F3", "space_group": "C2/m", "property": "Seebeck coefficient against doping and temperature", "of": {"carriers": "holes"}, "method": {"name": "Boltzmann equation at a constant relaxation time, on HSE06's bands with spin–orbit coupling, as our own script fitted them to its levels and r²SCAN's", "program": "The DFT code and BoltzTraP2 26.3.1", "known_error": "In our only tests with gaps over 1 eV in r²SCAN, on three oxides and TiCoSb, whose gaps reach 2.2 eV, it fell short of all 14 measured coefficients, typically by a third."}, "notes": ["BoltzTraP2 interpolated the bands from 427 k-points that symmetry leaves distinct, and misses further points near the edges by about 1 meV.", "Each mass is that of one parabolic band with as many holes and the same conductivity or Seebeck coefficient.", "The values without an axis are for grains of all orientations side by side. In so low a symmetry the axes are the conductivity's principal ones, which are found anew at each doping and temperature.", "While one sign of carrier conducts, the coefficient depends on how the relaxation time changes with energy, and not on its length. The second set of values has scattering in proportion to the density of states, which in doped crystals missed measurements by more, nearly always falling short, and sometimes had the wrong sign.", "The highest power factor is sought among the dopings of 10¹⁷ to 10²¹ per cm³ that give the coefficient the carriers' own sign, and leave the Fermi level within 0.5 eV of the gap.", "Doping only moves the Fermi level in the static crystal's bands, which is crude at 10²¹ per cm³. Phonon drag and polarons are left out, and whether the crystal can be so doped or so heated isn't calculated.", "The remaining notes are on the crystal's structure and ground state.", "The gap of a halide in r²SCAN is typically 25 to 35% too narrow, by our tests."], "caution": "Some of these results are doubtful; see the notes after them.", "values": {"net_doping_per_cm3": [1e+18, 1e+19, 1e+20, 1e+21], "seebeck_coefficient_microvolt_per_K": {"300 K": [519, 323, 144, 34], "600 K": [611, 413, 222, 65], "900 K": [660, 462, 267, 91]}, "seebeck_coefficient_with_scattering_by_density_of_states_microvolt_per_K": {"300 K": [464, 270, 99, 32], "600 K": [559, 362, 177, 57], "900 K": [618, 420, 229, 77]}, "seebeck_coefficient_by_axis_microvolt_per_K": {"best conducting": {"300 K": [517, 321, 143, 31], "600 K": [608, 410, 219, 59], "900 K": [655, 457, 261, 82]}, "second": {"300 K": [526, 330, 152, 44], "600 K": [626, 428, 238, 83], "900 K": [681, 483, 288, 114]}, "third": {"300 K": [521, 324, 140, 19], "600 K": [594, 396, 200, 48], "900 K": [636, 438, 241, 85]}}, "conductivity_over_relaxation_time_1e18_per_ohm_m_s": {"300 K": [0.034, 0.34, 3.3, 25], "600 K": [0.031, 0.31, 3.0, 25], "900 K": [0.029, 0.29, 2.8, 24]}, "conductivity_over_relaxation_time_by_axis_1e18_per_ohm_m_s": {"best conducting": {"300 K": [0.076, 0.76, 7.2, 53], "600 K": [0.067, 0.67, 6.5, 52], "900 K": [0.061, 0.61, 6.0, 49]}, "second": {"300 K": [0.02, 0.2, 2.0, 20], "600 K": [0.02, 0.2, 2.0, 20], "900 K": [0.02, 0.2, 2.0, 21]}, "third": {"300 K": [0.0068, 0.068, 0.65, 2.8], "600 K": [0.0058, 0.058, 0.54, 2.9], "900 K": [0.0048, 0.048, 0.46, 2.9]}}, "undoped_seebeck_coefficient_microvolt_per_K": {"900 K": -172}, "undoped_seebeck_coefficient_with_scattering_by_density_of_states_microvolt_per_K": {"900 K": -604}, "undoped_seebeck_coefficient_by_axis_microvolt_per_K": {"best conducting": {"900 K": 18}, "second": {"900 K": -274}, "third": {"900 K": -707}}, "undoped_conductivity_over_relaxation_time_1e18_per_ohm_m_s": {"900 K": 0.00013}, "undoped_conductivity_over_relaxation_time_by_axis_1e18_per_ohm_m_s": {"best conducting": {"900 K": 0.00023}, "second": {"900 K": 0.0001}, "third": {"900 K": 6.3e-05}}, "undoped_carriers_of_each_sign_per_cm3": {"900 K": 1900000000000000.0}, "fermi_level_below_the_valence_band_top_eV": {"300 K": [-0.09, -0.03, 0.05, 0.26], "600 K": [-0.24, -0.12, 0.01, 0.25], "900 K": [-0.41, -0.23, -0.04, 0.25]}, "conductivity_mass_in_electron_masses": {"300 K": [0.82, 0.82, 0.86, 1.1], "600 K": [0.91, 0.91, 0.94, 1.1], "900 K": [0.98, 0.99, 1.0, 1.2]}, "seebeck_mass_in_electron_masses": {"300 K": [1.2, 1.2, 1.2, 1.1], "600 K": [1.2, 1.2, 1.2, 1.1], "900 K": [1.2, 1.2, 1.2, 1.1]}, "highest_power_factor_over_relaxation_time_1e10_W_per_m_K2_s": {"300 K": 6.9, "600 K": 17, "900 K": 26}, "doping_at_that_power_factor_per_cm3": {"300 K": 1e+20, "600 K": 3e+20, "900 K": 4e+20}, "seebeck_coefficient_at_that_power_factor_microvolt_per_K": {"300 K": 137, "600 K": 150, "900 K": 163}, "gap_of_these_bands_eV": 1.72}, "structure": {"cell": {"a": 15.227, "b": 4.276, "c": 5.999, "beta": 112.8}, "sites": [["In", "4i", 0.0349, 0, 0.2507], ["In", "4i", 0.2676, 0, 0.7979], ["F", "4i", 0.0874, 0, 0.6434], ["F", "4i", 0.1932, 0, 0.377], ["F", "4i", 0.438, 0, 0.6792]], "relaxed_in": "r²SCAN", "starting_structure": "a calculated one from the Alexandria database"}, "ground_state": {"method": "r²SCAN", "program": "dft", "energy_above_hull_meV_per_atom": 1, "magnetic_order": "none"}, "notes_on_the_results": {"notes": ["The bands are r²SCAN's, corrected by a fit to HSE06's own levels at 43 k-points. Near the edges the fit misses a point that is left out of it by about 2 meV, on average.", "The bands have a gap of 1.72 eV, against a gap of 1.27 eV in r²SCAN with spin–orbit coupling.", "Within 0.3 eV of their top, the valence bands have maxima at the zone-boundary point k = (1, 0, 0) (one valley). Here k is in the reciprocal axes of the conventional cell. Valleys with a barrier of under 15 meV between them count as one.", "The undoped values hang on the gap, and the coefficient above all on the assumption that electrons and holes have the same relaxation time. At 900 K they hold only for a perfect crystal, since a real one's defects can outnumber so few carriers. At 900 K the coefficient can be tens of μV/K off, since the sums count no state over 18 kT from the Fermi level. At 300 and 600 K the gap is too wide for the sums to give them."]}, "run_times": {"this_property": ["r²SCAN+SOC single point with band energies, 6 runs (10 atoms, 48 k-points): from 6 s (bands at 8 k-points) to 25 s (bands at 153 k-points) on 16 vCPUs (AMD EPYC), summing to 96 s.", "Gaussian-process model of a hybrid's correction to the bands, 3 runs: 1 s each on 4 vCPUs (Intel Xeon), summing to 3 s.", "HSE06+SOC single point with band energies, 2 runs (10 atoms, 36 k-points, light settings): 48 s (bands at 18 k-points) and 63 s (bands at 12 k-points) on 16 vCPUs (AMD EPYC).", "BoltzTraP2, band interpolation and Boltzmann transport (10 atoms, 3 bands, 427 irreducible k-points): 5 s on 4 vCPUs (Intel Xeon).", "BoltzTraP2, band interpolation and search for valleys (10 atoms, 3 bands, 427 irreducible k-points): 4 s on 4 vCPUs (Intel Xeon).", "Together these used 56 vCPU-minutes."]}}